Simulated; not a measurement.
{"formula": "SnSb3(PO4)4", "space_group": "Pm", "property": "Bader charges", "method": {"name": "r²SCAN, with Bader's analysis of the density", "program": "our DFT code", "known_error": "In our tests on over 100 crystals, our DFT code's and VASP's mean charges of an element differed by 0.01 e in the median, and by about 0.3 e at most, in perchlorates, where our DFT code's match a calculation with all the electrons."}, "notes": ["A Bader charge is not an oxidation state: in a salt it's usually smaller, and in an alloy it also counts how the atoms share the space.", "Our own script averages the atoms' charges, and gives any maximum of the density on a bond between two like atoms of a non-metal or metalloid to those atoms.", "The values leave out spin–orbit coupling.", "The remaining notes are on the crystal's structure and ground state.", "r²SCAN can choose the wrong magnetic order, or give one to a crystal that really has none."], "caution": "The crystal's structure or ground state is in some doubt; see the notes after the results.", "values": {"mean_charges_e": {"Sn": 2.06, "Sb": 2.12, "P": 3.88, "O": -1.5}, "mean_basin_volumes_Å3": {"Sn": 18.1, "Sb": 19.2, "P": 2.8, "O": 15.3}}, "structure": {"cell": {"a": 5.173, "b": 6.716, "c": 9.555, "beta": 89.17}, "sites": [["Sn", "1a", 0.1983, 0, -0.0249], ["Sb", "1a", 0.0121, 0, 0.4665], ["Sb", "1b", 0.6971, 0.5, 0.1516], ["Sb", "1b", 0.4996, 0.5, 0.6473], ["P", "1a", 0.6606, 0, 0.1959], ["P", "1a", 0.5392, 0, 0.6928], ["P", "1b", 0.1428, 0.5, 0.9178], ["P", "1b", 0.0432, 0.5, 0.4196], ["O", "1a", 0.3693, 0, 0.1644], ["O", "1a", 0.5357, 0, 0.8537], ["O", "1a", 0.6727, 0, 0.3572], ["O", "1a", 0.8318, 0, 0.6525], ["O", "1b", 0.334, 0.5, 0.4583], ["O", "1b", 0.8511, 0.5, 0.9588], ["O", "1b", 1.0407, 0.5, 0.2571], ["O", "1b", 1.1512, 0.5, 0.7562], ["O", "2c", 0.2791, 0.3168, 0.9772], ["O", "2c", 0.4005, 0.1827, 0.6339], ["O", "2c", 0.801, 0.182, 0.1331], ["O", "2c", 0.9034, 0.317, 0.4778]], "relaxed_in": "r²SCAN", "starting_structure": "a calculated one from the Alexandria database"}, "ground_state": {"method": "r²SCAN", "program": "our DFT code", "energy_above_hull_meV_per_atom": 56, "magnetic_order": "ferromagnetic", "kind_of_order_is_decided_in_this_method": false}, "notes_on_the_results": {"notes": ["The remaining notes are on the crystal's structure and ground state.", "The crystal's relaxation moved far from the starting structure.", "The magnetic order is undecided, since a rougher run with opposed spins, which are slight within the atomic spheres, ended near or below parallel spins and wasn't followed up.", "In r²SCAN, a gap as narrow as this crystal's is often half the real one, or less."]}, "run_times": {"this_property": ["Our DFT code, r²SCAN single point with Bader charges (24 atoms, 120 k-points, spin-polarised): 64 s on 16 vCPUs (AMD EPYC)."]}}